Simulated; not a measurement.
{"formula": "NaTlCaCl4", "space_group": "Imma", "property": "relaxed structure and formation energy", "method": {"name": "r²SCAN+rVV10", "program": "our DFT code"}, "notes": ["The values with spin–orbit coupling rest on a further run, with no atom moved. All the others leave it out. In our tests on six compounds, our DFT code and VASP differed by 0.01 eV per atom on average in the coupling's effect on the formation energy.", "The hull is built from a list of measured and predicted phases of these elements, in the same method. Most of those were relaxed by a learned potential and then loosely by DFT, which in a few left the potential's cell as it was.", "Without spin–orbit coupling, which lowers free atoms of Tl, Pb, Bi and Po, the cohesive energy is too high.", "A label such as Cl1 counts that element's sites, in the structure's order.", "The formation energy is relative to bcc Na, hcp Tl, fcc Ca and Cl₂ molecules.", "Our list of phases has no other structure of this formula, so none was compared.", "Without spin–orbit coupling, the gap in r²SCAN+rVV10 of a halide of Tl or Pb is typically about 10% too narrow.", "With spin–orbit coupling a gap in r²SCAN+rVV10 is usually too narrow, so it needn't be nearer the real one than the gap without."], "caution": "Some of these results are doubtful; see the notes after them.", "values": {"formation_energy_eV_per_atom": -2.113, "energy_above_hull_meV_per_atom": 65, "cohesive_energy_eV_per_atom": 3.68, "band_gap_eV": 4.64, "gap_is_direct": false, "least_direct_gap_eV": 4.79, "density_g_per_cm3": 3.35, "volume_Å3_per_atom": 28.96, "magnetic_order": "none", "formation_energy_with_spin_orbit_eV_per_atom": -2.088, "band_gap_with_spin_orbit_eV": 4.28, "least_direct_gap_with_spin_orbit_eV": 4.44, "dimensions_of_bonding": 3, "is_polar": false, "nearest_neighbours_Å": {"Ca–Cl": 2.7, "Na–Cl": 2.75, "Tl–Cl": 3.02}, "neighbours": {"Na": "6 Cl (2 at 2.75 and 4 at 2.96 Å) [NaCl₆ octahedron, angles 71 to 109°]", "Tl": "6 Cl (2 at 3.02, 2 at 3.08 and 2 at 3.43 Å)", "Ca": "6 Cl (2 at 2.70 and 4 at 2.75 Å) [CaCl₆ octahedron, angles 80 to 100°]", "Cl1": "1 Na at 2.75 Å, 2 Ca at 2.75 Å and 1 Tl at 3.08 Å", "Cl2": "1 Ca at 2.70 Å, 2 Na at 2.96 Å and 2 Tl at 3.02 and 3.43 Å"}, "shortest_distances_of_other_pairs_Å": {"Na–Tl": 3.96}, "lowest_mixture_of_other_formulas": [{"formula": "TlCaCl3", "space_group": "Cmcm", "share_of_atoms": 0.714, "formation_energy_eV_per_atom": -2.191, "structure_is_from": "the Materials Project"}, {"formula": "NaCl", "space_group": "Fm-3m", "share_of_atoms": 0.286, "formation_energy_eV_per_atom": -2.147, "structure_is_from": "the Materials Project"}], "energy_above_that_mixture_meV_per_atom": 65}, "structure": {"cell": {"a": 8.428, "b": 9.609, "c": 10.014}, "sites": [["Na", "4a", 0, 0, 0], ["Tl", "4e", 0, 0.25, 0.686], ["Ca", "4c", 0.25, 0.25, 0.25], ["Cl", "8h", 0, 0.0663, 0.2673], ["Cl", "8i", 0.2036, 0.25, -0.0169]], "relaxed_in": "r²SCAN+rVV10", "before_relaxation": {"source": "a calculated one from the Alexandria database", "space_group": "Imma", "cell": {"a": 8.418, "b": 8.908, "c": 12.238}, "sites": [["Na", "4a", 0, 0, 0], ["Tl", "4e", 0, 0.25, 0.6232], ["Ca", "4c", 0.25, 0.25, 0.25], ["Cl", "8h", 0, 0.0455, 0.2403], ["Cl", "8i", 0.2195, 0.25, 0.0265]]}}, "notes_on_the_results": {"notes": ["DFT reaches this structure both by itself and after a learned potential has taken the relaxation's first steps. No distortion of lower symmetry was looked for, except any that an order of spins or orbitals brings, so the crystal may be unstable against one.", "The crystal's relaxation moved far from the starting structure.", "Through its 6 Cl, Na shares faces with 2 Tl, edges with 2 Na and 4 Ca, and corners with 4 Tl. Through its 6 Cl, Tl shares faces with 2 Na, edges with 2 Tl, and corners with 4 Na and 8 Ca. Through its 6 Cl, Ca shares edges with 4 Na and 2 Ca, and corners with 8 Tl.", "No moments survive from a start with parallel spins.", "The band gap is indirect, from the zone-boundary point k = (0.5, 0.5, 0.5) to the zone-boundary point k = (0, 0.5, 0.5). The least direct gap lies at a point near k = (0.19, 0.5, 0.49). Here k is in the reciprocal axes of the conventional cell."], "on_the_method": {"known_error": "On compounds with a large volume per atom in our tests, it missed measured formation enthalpies by 0.06 eV per atom and volumes by 1.7% on average. Its competing phases and elements may have used any of our builds. Put on one zero, their energies agreed within 0.13 meV per atom in nine of ten, but about one magnetic run in fifty ended in another state."}}, "run_times": {"relaxation_and_ground_state": ["The learned potential PET-MAD, first guess at the structure, which DFT may not use (14 atoms): 13 s on 4 vCPUs (Intel Xeon).", "Our DFT code, r²SCAN+rVV10 single point, 3 runs (14 atoms): from 15 s (16 k-points) to 27 s (3×3×3 k-mesh, spin-polarised) on 4 vCPUs (Intel Xeon), summing to 65 s.", "Our DFT code, r²SCAN+rVV10 relaxation, 2 runs (14 atoms): 8 s (96 k-points, 2 steps) and 9 s (3×3×3 k-mesh, 7 steps) on 16 vCPUs (Intel Xeon).", "Our DFT code, r²SCAN+rVV10 relaxation, 3 runs (14 atoms, 16 k-points): from 18 s (3 steps) to 38 s (9 steps) on 4 vCPUs (Intel Xeon), summing to 78 s.", "Our DFT code, r²SCAN+rVV10 single point with band energies, 3 runs (14 atoms, 3×3×3 k-mesh): from 8 s (bands at 56 k-points) to 10 s (bands at 30 k-points) on 16 vCPUs (Intel Xeon), summing to 28 s.", "Our DFT code, r²SCAN+rVV10+SOC single point with band energies, 2 runs (14 atoms, 16 k-points): 14 s (bands at 11 k-points) and 15 s (with a search for the band edges over many further k-points) on 16 vCPUs (Intel Xeon).", "Together these used 30 vCPU-minutes."]}}